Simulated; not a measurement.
{"formula": "MgNi2In", "space_group": "Fm-3m", "property": "Bader charges", "method": {"name": "r²SCAN, with Bader's analysis of the density", "program": "our DFT code", "known_error": "In our tests on over 100 crystals, our DFT code's and VASP's mean charges of an element differed by 0.01 e in the median, and by about 0.3 e at most, in perchlorates, where our DFT code's match a calculation with all the electrons."}, "notes": ["A Bader charge is not an oxidation state: in a salt it's usually smaller, and in an alloy it also counts how the atoms share the space.", "Our own script averages the atoms' charges, and gives any maximum of the density on a bond between two like atoms of a non-metal or metalloid to those atoms.", "Electrons between the atoms, as in an electride, count as an atom's unless the density has a maximum there."], "values": {"mean_charges_e": {"Mg": 1.59, "Ni": -0.79, "In": -0.01}, "mean_basin_volumes_Å3": {"Mg": 5.3, "Ni": 16.8, "In": 18.4}}, "structure": {"cell": {"a": 6.118}, "sites": [["Mg", "4a", 0, 0, 0], ["Ni", "8c", 0.25, 0.25, 0.25], ["In", "4b", 0.5, 0.5, 0.5]], "relaxed_in": "r²SCAN", "starting_structure": "a calculated one from the Materials Project"}, "ground_state": {"method": "r²SCAN", "program": "our DFT code", "energy_above_hull_meV_per_atom": 15, "magnetic_order": "none"}, "run_times": {"this_property": ["Our DFT code, r²SCAN single point with Bader charges (4 atoms, 15×15×15 k-mesh): 8 s on 4 vCPUs (AMD EPYC)."]}}